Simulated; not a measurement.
{"capacitor": "A film of polar (Pca2₁) Hf₀.₅Zr₀.₅O₂ (001), 8 cation planes thick, at the polar bulk's lattice, between W-ended WN(0001) electrodes", "model": "It's a periodic stack at 0 K, which starts as one domain with abrupt, coherent interfaces, though the search may move their outermost anions. One slab of the electrode joins the film's top to the next image's bottom, which shorts the capacitor. The cell's area is 26.4 Å², each plane has 2 of the film's cations, and the electrodes are strained onto it. The alloy is one ordered arrangement, with the same composition in every layer, so its gap can differ from a random alloy's. Unless a change is named, the film starts stoichiometric, with each face ending in half of a plane of O, one for each outermost cation. Polarisation is counted from the cubic fluorite's, with every O kept between its two planes of cations.", "method": "Plane-wave PAW DFT in VASP 6.6.1 at 520 eV, with 6 irreducible k-points, Gaussian smearing of 0.15 eV and no spin. For each face the learned potential PET-MAD proposed structures, from a basin-hopping search of the registry and the outermost atoms' places, at one orientation of the electrode. Where it found several low ones, they were ranked by three DFT steps each, in a film of 6 cation planes whose middle was held as in the bulk. The whole stack's atoms and its third cell vector were then relaxed in r²SCAN+rVV10, with PET-MAD proposing the steps. Every other method is a single point on that structure. A barrier is the distance from the Fermi level to the film's band edge, extrapolated to its outermost cations along the straight line of the electrostatic potential at its middle's atoms, whose slope is the field. In a polar (001) fluorite that line is fitted with a tail from each face, which falls to 31% a plane, so its field is the one that the middle would have without the faces' distortions. r²SCAN+rVV10's edges are those of a crystal that repeats the film's middle, on a Γ-centred mesh and without spin–orbit coupling. Each other method's edges are those, moved by its difference from r²SCAN+rVV10 in the bulk. r²SCAN+rVV10, PBEsol, LDA and RPBE, whose gaps are too small, are each self-consistent in the whole stack, as is TASK, whose gap is wider. The values with HSE06's edges keep r²SCAN+rVV10's potential and Fermi level in the stack. The polarisation is the Berry phase of the crystal that repeats the middle, and the displacement field adds the electrons' response to the film's field, by PBEsol's optical permittivity. A layer's offset is null where it lacks a fifth or more of the bulk's anions. A contact is a pair within 1.2 times the sum of its covalent radii, and isn't a bond where anions lie between two metals.", "known_errors": "These ideal interfaces miss our marks against measured ones, which are rough, oxidised and full of defects. Our 52 barriers with HSE06's edges are a mean of 0.6 eV (28%) off, counting three that we couldn't calculate as wholly wrong, and their changes between electrodes 0.47 eV (94%), with 71% of signs right. In GaN the Fermi level always came out too near the valence band, by up to 1.2 eV. In our own tests, HSE06 in the whole stack differed from its edges alone by a mean of 0.15 eV, and by up to 0.7 (25%). An electrode twice as thick moved two stacks' barriers by up to 0.07 eV (3%), and Quantum ESPRESSO matched VASP's PBEsol barriers to a mean of 0.01 eV (under 1%). The barriers' changes on switching also miss our mark. Eight are a mean of 0.7 eV (130%) from measured ones, which is worse than guessing no change. SrRuO₃'s screening length on BaTiO₃ is 2.1 and 3.4 times two measured ones. An electrode twice as thick moved two stacks' changes by 0.05 eV (14 and 10%). Faces of nearly the same energy can have very different barriers, and the search can miss a lower one. Between HfO₂, Hf₀.₅Zr₀.₅O₂ and ZrO₂ on one electrode, beyond the usual shift between those films, 30% of the barriers differed by over 0.25 eV (14% of their mean), and the worst by 2.5 eV, which can reverse the change on switching. So such a difference may come from the face that was found, and not from the film or electrode.", "numerical_checks": "The relaxation took 7 DFT points, and left a largest force of 0.046 eV/Å. With the faces' tails fitted, r²SCAN+rVV10's voltage across the film, as the top's barrier less the bottom's, is 0.16 V, where a plain line gives -0.05. A single point with spin, repeated with a tighter tolerance as it hadn't settled, ended with moments of up to 0.22 µB, on W, and an energy 0.009 eV a cell lower. A finer k-mesh moves PBEsol's barriers by up to 0.021 eV (0.5% of its gap), and the voltage across the film from 0.149 to 0.148 V (by 1%). Spin moves r²SCAN+rVV10's barriers by up to 0.055 eV (1.2% of its gap), and the voltage across the film from 0.160 to 0.108 V (by 32%).", "doubts": ["The electrode is strained by up to 7.2%."], "the_film's_bulk": {"lattice": "stress-free", "atoms_in_its_cell": 12, "that_cell's_r²SCAN+rVV10_edges_A": [5.245, 5.035, 5.057], "angles_deg": [90.0, 90.0, 90.0], "gaps_eV": {"r²SCAN+rVV10": 4.59, "PBEsol": 4.03, "LDA": 3.97, "RPBE": 4.14, "TASK": 5.33, "HSE06": 5.75}, "the_polar_phase's_r²SCAN+rVV10_polarisation_across_the_film_uC_per_cm2": 54.7, "its_PBEsol_optical_permittivity": 5.22}, "the_electrodes": {"crystal": "NiAs-type WN", "face": "W-ended WN(0001)", "r²SCAN+rVV10_bulk_a_b_c_A": [2.826, 2.826, 5.783], "principal_strains_to_fit_the_film_percent": [2.9, -7.2], "atomic_planes": 9, "atoms_in_its_first_plane": {"W": 4}}, "on_switching": {"about": "The downward state is the upward one inverted. Each polarity has its own lowest interfaces, so these include any change in their bonding or registry, which a real electrode may not follow. The effective screening length is ε₀ times the barrier's change over the displacement field's, and is negative where that bonding outweighs the imperfect screening.", "either_electrode": {"electron_barrier_with_the_polarisation_pointing_away_less_towards_it_eV": {"r²SCAN+rVV10": -0.16, "PBEsol": -0.15, "LDA": -0.15, "RPBE": -0.16, "TASK": -0.16, "the_methods_agree_in_sign": "yes", "PBEsol_on_a_finer_k-mesh": -0.15, "r²SCAN+rVV10_with_spin": -0.11}, "r²SCAN+rVV10_effective_screening_length_A": -0.013}}, "polarised_upwards": {"outcome": "It stays polar, with 101% of the bulk's polarisation across its middle.", "between_the_outermost_cation_planes_A": 17.68, "barriers_at_the_bottom_and_top_eV": {"HSE06's edges on r²SCAN+rVV10's line-up": {"for_electrons": [2.49, 2.65], "for_holes": [3.3, 3.14]}, "r²SCAN+rVV10": {"for_electrons": [2.07, 2.23], "for_holes": [2.56, 2.4]}, "PBEsol": {"for_electrons": [1.79, 1.94], "for_holes": [2.27, 2.12]}, "LDA": {"for_electrons": [1.74, 1.88], "for_holes": [2.27, 2.12]}, "RPBE": {"for_electrons": [1.85, 2.02], "for_holes": [2.32, 2.15]}, "TASK": {"for_electrons": [2.45, 2.61], "for_holes": [2.91, 2.75]}, "PBEsol_on_a_finer_k-mesh": {"for_electrons": [1.77, 1.91], "for_holes": [2.29, 2.14]}, "r²SCAN+rVV10_with_spin": {"for_electrons": [2.06, 2.17], "for_holes": [2.56, 2.45]}}, "upward_field_in_the_film_MV_per_cm": {"r²SCAN+rVV10": 0.9, "PBEsol": 0.8, "LDA": 0.8, "RPBE": 0.9, "TASK": 0.9}, "r²SCAN+rVV10_in_the_middle": {"upward_polarisation_of_its_structure_at_no_field_uC_per_cm2": 55.2, "upward_displacement_field_uC_per_cm2": 55.6, "strain_across_the_film_percent": -0.2}, "r²SCAN+rVV10_cation_planes_from_the_bottom": {"height_A": [0.0, 2.52, 5.06, 7.59, 10.11, 12.64, 15.14, 17.68], "cations'_offset_above_their_layer's_anions_A": [null, 0.26, 0.29, 0.29, 0.3, 0.3, 0.3, null], "that_offset_in_the_bulk_A": [0.29, 0.29, 0.29, 0.29, 0.29, 0.29, 0.29, 0.29], "states_at_the_Fermi_level_per_eV_and_cation": [0.032, 0.002, 9.1e-05, 7.5e-06, 4e-05, 0.00041, 0.0069, 0.16], "cations'_mean_Bader_charge_e": [2.5, 2.66, 2.67, 2.67, 2.67, 2.67, 2.66, 2.32]}, "r²SCAN+rVV10_interfaces": {"bottom": {"outermost_cations_to_the_electrode's_first_plane_A": 2.9, "that_plane's_buckling_A": 0.16, "outermost_non-metals'_heights_beyond_those_cations_A": {"O": [1.18, 1.22]}, "contacts_from_the_film_to_the_electrode": [{"pair": "O–W", "per_nm2": 15.1, "shortest_and_mean_A": [2.11, 2.14]}, {"pair": "Zr–W", "per_nm2": 15.1, "shortest_and_mean_A": [3.16, 3.49]}, {"pair": "Hf–W", "per_nm2": 15.1, "shortest_and_mean_A": [3.16, 3.51]}], "Bader_charge_of_the_electrode's_nearer_half_e_per_nm2": 2.53, "outermost_non-metals'_mean_Bader_charges_e": {"O": -1.24}, "search": "PET-MAD relaxed 192 structures, and DFT tried 4. In J/m² over the chosen one they had 0.08, 0.28, 0.15, 0.00 in r²SCAN+rVV10, roughly, and -0.10, -0.05, -0.03, 0.00 on PET-MAD."}, "top": {"outermost_cations_to_the_electrode's_first_plane_A": 2.62, "that_plane's_buckling_A": 0.1, "outermost_non-metals'_heights_beyond_those_cations_A": {"O": [0.53, 0.53]}, "contacts_from_the_film_to_the_electrode": [{"pair": "O–W", "per_nm2": 7.6, "shortest_and_mean_A": [2.04, 2.05]}, {"pair": "Zr–W", "per_nm2": 18.9, "shortest_and_mean_A": [2.88, 3.41]}, {"pair": "Hf–W", "per_nm2": 18.9, "shortest_and_mean_A": [2.92, 3.44]}], "Bader_charge_of_the_electrode's_nearer_half_e_per_nm2": -0.36, "outermost_non-metals'_mean_Bader_charges_e": {"O": -1.23}, "search": "Of 192 structures relaxed on PET-MAD, no other was distinct and low enough to try in DFT."}}, "r²SCAN+rVV10_structure": {"formula": "O32Zr8Hf8W20N16", "cell_A": [[0.002, 5.035, 0.0], [-5.245, 0.0, 0.0], [-0.185, -2.011, 34.949]], "atoms_x_y_z_A": "N -2.18 2.38 -7.39; N -4.80 2.39 -7.38; N -0.86 4.90 -7.23; N -3.49 4.91 -7.22; W -4.80 0.85 -5.87; W -3.49 3.23 -5.87; W -2.16 0.84 -5.83; W -0.89 3.23 -5.82; N -4.82 4.21 -4.40; N -2.16 4.20 -4.34; N -3.47 1.69 -4.33; N -0.88 1.70 -4.26; W -4.81 0.76 -2.98; W -3.49 3.30 -2.97; W -2.24 0.79 -2.84; W -0.81 3.32 -2.82; O -3.65 0.70 -1.22; O -4.59 3.24 -1.18; Zr -2.89 2.38 -0.01; Hf -0.03 4.89 0.01; O -1.76 0.85 0.69; O -4.41 1.38 1.03; O -1.16 3.46 1.06; O -3.79 3.86 1.19; Zr -2.51 5.02 2.49; Hf -5.12 2.62 2.55; O -0.77 0.97 3.28; O -3.35 1.63 3.30; O -1.46 3.64 3.72; O -4.09 4.02 3.75; Hf -0.20 5.00 5.05; Zr -2.81 2.65 5.07; O -4.59 1.65 5.77; O -1.95 0.94 5.77; O -1.23 3.62 6.29; O -3.88 4.03 6.31; Hf -5.10 2.66 7.58; Zr -2.48 5.01 7.59; O -3.34 1.69 8.26; O -0.71 0.96 8.29; O -1.40 3.63 8.84; O -4.05 4.03 8.85; Hf -0.19 4.99 10.11; Zr -2.81 2.65 10.12; O -1.97 0.91 10.77; O -4.59 1.67 10.79; O -3.89 4.03 11.38; O -1.24 3.61 11.38; Hf -5.09 2.66 12.63; Zr -2.47 5.00 12.64; O -3.30 1.72 13.25; O -0.67 0.92 13.28; O -4.03 4.04 13.92; O -1.38 3.60 13.92; Hf -0.21 4.99 15.14; Zr -2.83 2.64 15.15; O -1.99 0.88 15.70; O -4.62 1.70 15.74; O -3.95 4.05 16.50; O -1.31 3.59 16.50; Hf -5.08 2.69 17.65; Zr -2.46 4.95 17.70; O -0.97 1.16 18.20; O -3.60 1.46 18.21; W -1.02 1.27 20.24; W -3.66 1.32 20.26; W -2.36 3.78 20.33; W -4.97 3.81 20.35; N -2.36 0.40 21.67; N -4.98 0.43 21.68; N -1.04 2.85 21.78; N -3.68 2.86 21.79; W -4.98 3.86 23.22; W -2.35 3.87 23.23; W -3.68 1.22 23.23; W -1.06 1.22 23.23; N -4.98 2.20 24.61; N -2.36 2.20 24.62; N -3.67 4.71 24.77; N -1.05 4.71 24.78; W -3.67 1.36 26.16; W -4.99 3.72 26.16; W -2.38 3.71 26.17; W -1.04 1.37 26.17"}}, "notes_on_the_results": {"doubts": ["In this stack, spin moves r²SCAN+rVV10's barriers by up to 0.055 eV (1.2% of its gap), and the voltage across the film from 0.160 to 0.108 V (by 32%)."]}, "run_times": ["r²SCAN+rVV10 relaxation of the film's bulk crystal in VASP (12 atoms): 974 s on 32 vCPUs (AMD EPYC).", "r²SCAN+rVV10, PBEsol, LDA, RPBE, TASK band edges of the film's bulk crystal in VASP (12 atoms): 110 s on 32 vCPUs (AMD EPYC).", "HSE06 band edges of the film's bulk crystal in VASP (12 atoms): 2,856 s on 32 vCPUs (AMD EPYC).", "r²SCAN+rVV10 Berry phases and PBEsol optical permittivity of the film's bulk crystal in VASP (12 atoms): 1,084 s on 32 vCPUs (AMD EPYC).", "r²SCAN+rVV10 relaxation of an electrode's bulk crystal in VASP (4 atoms): 289 s on 16 vCPUs (Intel Xeon).", "search for an interface's structure with the learned potential PET-MAD, 2 runs (60 atoms): 355 to 437 s each on 32 vCPUs (AMD EPYC).", "first relaxation of a capacitor with the learned potential PET-MAD, 5 runs (72 to 84 atoms): 13 to 21 s each on 8 vCPUs (AMD EPYC, Intel Xeon).", "r²SCAN+rVV10 relaxation of a capacitor in VASP, with steps from PET-MAD, 5 runs (72 to 84 atoms): 840 to 1,961 s each on 32 vCPUs (AMD EPYC, Intel Xeon).", "r²SCAN+rVV10 single point of a capacitor in VASP, with Bader charges by critic2 (84 atoms): 771 s on 32 vCPUs (AMD EPYC).", "PBEsol, LDA, RPBE single points of a capacitor in VASP (84 atoms): 560 s on 32 vCPUs (AMD EPYC).", "PBEsol single point of a capacitor in VASP (84 atoms): 546 s on 32 vCPUs (AMD EPYC).", "r²SCAN+rVV10 single point of a capacitor with spin in VASP (84 atoms): 1,421 s on 32 vCPUs (AMD EPYC).", "tighter r²SCAN+rVV10 single point of a capacitor with spin in VASP (84 atoms): 2,106 s on 32 vCPUs (AMD EPYC).", "TASK single point of a capacitor in VASP (84 atoms): 407 s on 32 vCPUs (Intel Xeon).", "r²SCAN+rVV10 band edges and Berry phase of a crystal that repeats the film's middle in VASP (12 atoms): 62 s on 32 vCPUs (Intel Xeon)."]}